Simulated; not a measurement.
{"material": "amorphous Hf₀.₇P₀.₃O₂.₁₅ on GaN", "family": "amorphous insulators on GaN and silicon carbide", "design": {"channel": "GaN", "host": "Hf", "guest": "P", "share": 0.3, "nitrogen": 0}, "what": "one cell of amorphous Hf₀.₇P₀.₃O₂.₁₅", "formula": "Hf23O71P10", "method": "Quenched from the melt with the learned potential PET-MAD, which also gave the vibrations, and relaxed with its cell in r²SCAN (our DFT code). The gap with vibrations is from one snapshot, so its difference from the gap at rest is noisy. A gap is at Γ. It passes over one filled level for every 20 anions, and up to as many empty ones that are spread over fewer than ten atoms. The optical permittivity is from r²SCAN in VASP.", "check_against_measurements": {"summary": "Barriers for holes were compared with 18 photoemission values from three groups, mostly of simple oxides on GaN. A change of insulator within one group's values was 0.63 eV off, against 1.03 eV for predicting no change, but among the metal oxides alone it was hardly better than predicting no change. Barriers for electrons failed the same check (1.6 eV off, no better than no change), and oxynitrides, the interface's own dipole and the other properties are unchecked.", "properties": {"barrier for holes": {"bar": "missed, with an error in a change of 0.63 eV, where 0.5 was allowed and predicting no change gives 1.03", "least_change_taken_as_resolved": "0.65 eV"}}, "failed": {"barrier for electrons": "an error in a change of 1.63 eV, against a bar of 0.50 and 1.60 for predicting no change"}}, "known_limit": "Against 12 measured cases on GaN and SiC, ten of this method's conduction edges were within about 0.8 eV, as often high as low. MgO's was about 3 eV too low, and that of an oxide of Al and Ti 1.5 eV too high. So a change in the barrier for electrons between insulators was no better than predicting none.", "caveats": ["By our own rule, a cell is partly crystallised if its cations' strongest Bragg peak is over half a perfect crystal's. Glassy ones have 0.15 to 0.4 of it, and some lie between.", "The hybrid's gaps of these glasses can miss those of real films by about 2 eV either way. Silica's is 9.9 eV against a measured 8.9 (Afanas'ev and Stesmans, 2000), and MgO's barriers on GaN are 2.3 eV for holes and 0.1 for electrons, against a measured 1.2 and 2.8 (Supardan and colleagues, 2019)."], "quench_ps": 13.8, "partly_crystallised": false, "density_g_cm3": 6.489, "optical_permittivity_zz": 3.342, "gap_ev": {"r2scan": 4.576, "hse06": 5.691, "dielectric_dependent_pbe0": 6.933, "dielectric_dependent_pbe0_with_vibrations": 6.345}, "cations": {"Hf": {"anions_around": 6.391, "median_bond_angstrom": 2.112}, "P": {"anions_around": 4.0, "median_bond_angstrom": 1.539}}, "largest_force_left_ev_angstrom": 0.044, "structure_from_learned_potential": {"lattice_angstrom": [[11.337, 0.0, 0.0], [0.0, 11.337, 0.0], [0.0, 0.0, 11.337]], "sites_fractional": [["O", 0.1558, 0.3658, 0.1503], ["O", 0.4381, 0.6344, 0.2358], ["O", 0.4582, 0.8556, 0.6272], ["O", 0.1697, 0.0943, 0.0712], ["O", 0.5182, 0.6182, 0.4688], ["O", 0.2575, 0.7732, 0.2055], ["O", 0.8255, 0.1767, 0.2465], ["O", 0.6804, 0.7363, 0.7488], ["Hf", 0.8613, 0.7175, 0.7487], ["O", 0.3056, 0.1873, 0.4541], ["Hf", 0.9242, 0.4761, 0.9129], ["O", 0.8459, 0.3308, 0.6809], ["O", 0.8319, 0.8278, 0.9217], ["P", 0.0815, 0.4023, 0.2638], ["P", 0.0622, 0.0621, 0.1463], ["O", 0.3964, 0.4164, 0.793], ["Hf", 0.518, 0.5003, 0.3428], ["O", 0.6572, 0.8445, 0.5049], ["O", 0.0553, 0.5266, 0.0427], ["O", 0.2277, 0.2897, 0.662], ["Hf", 0.7085, 0.2643, 0.3471], ["Hf", 0.2701, 0.3544, 0.4955], ["Hf", 0.3907, 0.7111, 0.0693], ["O", 0.6368, 0.4584, 0.9741], ["O", 0.9124, 0.5113, 0.4756], ["O", 0.952, 0.4138, 0.2373], ["Hf", 0.064, 0.6391, 0.4938], ["O", 0.0807, 0.9416, 0.2061], ["O", 0.3776, 0.882, 0.0193], ["O", 0.353, 0.0403, 0.6726], ["Hf", 0.3377, 0.05, 0.0852], ["O", 0.2163, 0.4075, 0.9444], ["O", 0.8305, 0.9948, 0.388], ["O", 0.8708, 0.1003, 0.7946], ["O", 0.3384, 0.4703, 0.3726], ["O", 0.0536, 0.1527, 0.2465], ["Hf", 0.9491, 0.1194, 0.3912], ["O", 0.9934, 0.7111, 0.3519], ["O", 0.5656, 0.9181, 0.8695], ["Hf", 0.2007, 0.8954, 0.3319], ["O", 0.432, 0.1692, 0.1637], ["O", 0.2862, 0.8153, 0.7825], ["O", 0.2677, 0.5491, 0.1137], ["P", 0.692, 0.458, 0.0974], ["Hf", 0.9693, 0.3563, 0.5672], ["Hf", 0.2745, 0.624, 0.2971], ["Hf", 0.1845, 0.0922, 0.57], ["O", 0.5415, 0.6811, 0.9929], ["O", 0.8852, 0.3194, 0.9678], ["O", 0.7889, 0.6165, 0.3267], ["P", 0.3241, 0.6869, 0.7925], ["O", 0.2476, 0.6038, 0.717], ["Hf", 0.5823, 0.72, 0.5916], ["P", 0.9283, 0.0269, 0.6946], ["O", 0.582, 0.4986, 0.7054], ["O", 0.3275, 0.0009, 0.2739], ["O", 0.5264, 0.3149, 0.3423], ["O", 0.5641, 0.284, 0.7267], ["O", 0.8742, 0.0804, 0.5816], ["O", 0.8116, 0.5264, 0.0864], ["O", 0.6158, 0.5139, 0.1915], ["O", 0.9351, 0.738, 0.0983], ["P", 0.9582, 0.7885, 0.9732], ["Hf", 0.9339, 0.6127, 0.22], ["O", 0.6805, 0.2032, 0.5192], ["O", 0.0357, 0.4409, 0.7816], ["O", 0.6714, 0.037, 0.6891], ["O", 0.1096, 0.538, 0.2856], ["O", 0.6198, 0.102, 0.3347], ["Hf", 0.8202, 0.1914, 0.0674], ["P", 0.7828, 0.5539, 0.4464], ["O", 0.7103, 0.3295, 0.1427], ["O", 0.4324, 0.3918, 0.5771], ["O", 0.9518, 0.0697, 0.07], ["O", 0.4893, 0.0274, 0.49], ["O", 0.7476, 0.6274, 0.5525], ["O", 0.2882, 0.9374, 0.502], ["P", 0.4031, 0.9624, 0.57], ["O", 0.3658, 0.0898, 0.9187], ["O", 0.0528, 0.8755, 0.9623], ["Hf", 0.72, 0.2098, 0.6851], ["O", 0.4563, 0.673, 0.7595], ["P", 0.1774, 0.4685, 0.0548], ["O", 0.7166, 0.0937, 0.9695], ["O", 0.0599, 0.2095, 0.5335], ["O", 0.8751, 0.9017, 0.7133], ["O", 0.7945, 0.5636, 0.8277], ["O", 0.6973, 0.4489, 0.4238], ["Hf", 0.7264, 0.9688, 0.8503], ["Hf", 0.211, 0.4308, 0.7627], ["P", 0.4917, 0.3963, 0.6999], ["Hf", 0.6921, 0.0119, 0.4885], ["O", 0.977, 0.679, 0.8869], ["Hf", 0.4486, 0.1456, 0.3329], ["O", 0.9848, 0.6993, 0.6291], ["O", 0.8755, 0.2822, 0.4348], ["O", 0.3083, 0.6492, 0.9221], ["O", 0.1297, 0.3348, 0.3649], ["O", 0.2145, 0.7222, 0.4327], ["Hf", 0.6127, 0.6004, 0.856], ["O", 0.1298, 0.4718, 0.5534], ["Hf", 0.4026, 0.9458, 0.8399], ["O", 0.063, 0.0266, 0.6923], ["O", 0.0958, 0.0087, 0.4384]]}, "structure_after_r2scan": {"lattice_angstrom": [[11.281, -0.32, -0.659], [-0.32, 11.245, 0.15], [-0.659, 0.15, 11.247]], "sites_fractional": [["O", 0.1261, 0.3821, 0.1259], ["O", 0.4415, 0.6551, 0.243], ["O", 0.4522, 0.8362, 0.6131], ["O", 0.1517, 0.1019, 0.1064], ["O", 0.5191, 0.6041, 0.47], ["O", 0.2235, 0.8015, 0.2142], ["O", 0.794, 0.1685, 0.2456], ["O", 0.7037, 0.7565, 0.7474], ["Hf", 0.8858, 0.7355, 0.7263], ["O", 0.2956, 0.1894, 0.4511], ["Hf", 0.9306, 0.4374, 0.8486], ["O", 0.8463, 0.3531, 0.6961], ["O", 0.8576, 0.8708, 0.9503], ["P", 0.0722, 0.4244, 0.2395], ["P", 0.0366, 0.0782, 0.1615], ["O", 0.4311, 0.4048, 0.7893], ["Hf", 0.5037, 0.4947, 0.3379], ["O", 0.6334, 0.8386, 0.4809], ["O", 0.0785, 0.5212, 0.9554], ["O", 0.2531, 0.2757, 0.6633], ["Hf", 0.6899, 0.2599, 0.3443], ["Hf", 0.2634, 0.3547, 0.4834], ["Hf", 0.4408, 0.663, 0.0599], ["O", 0.6426, 0.4552, 0.9608], ["O", 0.9131, 0.5177, 0.4847], ["O", 0.9381, 0.433, 0.2201], ["Hf", 0.0895, 0.6327, 0.5098], ["O", 0.0281, 0.9559, 0.2279], ["O", 0.3814, 0.8239, 0.0307], ["O", 0.3741, 0.0227, 0.6942], ["Hf", 0.2709, 0.9691, 0.1067], ["O", 0.244, 0.3808, 0.9566], ["O", 0.8143, 0.0048, 0.4257], ["O", 0.8886, 0.0953, 0.8137], ["O", 0.3294, 0.4777, 0.3614], ["O", 0.0285, 0.1716, 0.2558], ["Hf", 0.9359, 0.1279, 0.3971], ["O", 0.0132, 0.7259, 0.3644], ["O", 0.5666, 0.9256, 0.8881], ["Hf", 0.1519, 0.8883, 0.3605], ["O", 0.4047, 0.0867, 0.1611], ["O", 0.303, 0.7808, 0.7784], ["O", 0.2696, 0.5551, 0.1009], ["P", 0.6657, 0.4677, 0.0965], ["Hf", 0.9757, 0.351, 0.5727], ["Hf", 0.2752, 0.6515, 0.2865], ["Hf", 0.1924, 0.1017, 0.5815], ["O", 0.584, 0.6836, 0.9797], ["O", 0.8784, 0.3351, 0.9717], ["O", 0.789, 0.6443, 0.341], ["P", 0.35, 0.6574, 0.7774], ["O", 0.2647, 0.5754, 0.6939], ["Hf", 0.5829, 0.7174, 0.5863], ["P", 0.9497, 0.0491, 0.7103], ["O", 0.6086, 0.4965, 0.702], ["O", 0.2744, 0.999, 0.3048], ["O", 0.5073, 0.3094, 0.3257], ["O", 0.5835, 0.2782, 0.7234], ["O", 0.8996, 0.1358, 0.6084], ["O", 0.7683, 0.5604, 0.1231], ["O", 0.5534, 0.5053, 0.1511], ["O", 0.9589, 0.7262, 0.0905], ["P", 0.9808, 0.8155, 0.985], ["Hf", 0.9198, 0.6273, 0.2276], ["O", 0.6797, 0.2045, 0.5241], ["O", 0.0651, 0.3942, 0.7497], ["O", 0.6824, 0.0251, 0.6835], ["O", 0.1057, 0.5615, 0.2547], ["O", 0.5936, 0.0976, 0.338], ["Hf", 0.7997, 0.209, 0.0671], ["P", 0.7847, 0.5661, 0.453], ["O", 0.6946, 0.3439, 0.1527], ["O", 0.4419, 0.3883, 0.569], ["O", 0.927, 0.0915, 0.0687], ["O", 0.4651, 0.0248, 0.4958], ["O", 0.7601, 0.6355, 0.5624], ["O", 0.2619, 0.9338, 0.5289], ["P", 0.3939, 0.9509, 0.5826], ["O", 0.301, 0.0273, 0.9414], ["O", 0.0889, 0.8958, 0.014], ["Hf", 0.7338, 0.2043, 0.693], ["O", 0.479, 0.658, 0.7457], ["P", 0.1832, 0.4661, 0.029], ["O", 0.7106, 0.1249, 0.932], ["O", 0.0778, 0.2282, 0.517], ["O", 0.9037, 0.9175, 0.6925], ["O", 0.83, 0.5788, 0.8252], ["O", 0.6926, 0.4606, 0.4168], ["Hf", 0.7267, 0.9686, 0.8569], ["Hf", 0.248, 0.4034, 0.7756], ["P", 0.5143, 0.3906, 0.6931], ["Hf", 0.665, 0.0095, 0.49], ["O", 0.0, 0.7453, 0.8735], ["Hf", 0.4172, 0.1297, 0.326], ["O", 0.0155, 0.6929, 0.6381], ["O", 0.8648, 0.2888, 0.4315], ["O", 0.3495, 0.5964, 0.9014], ["O", 0.1284, 0.3539, 0.3398], ["O", 0.2336, 0.7145, 0.4422], ["Hf", 0.6487, 0.6064, 0.8489], ["O", 0.128, 0.4605, 0.5362], ["Hf", 0.393, 0.9226, 0.8698], ["O", 0.0858, 0.0589, 0.7182], ["O", 0.072, 0.012, 0.4609]]}, "run_times": ["r²SCAN and HSE06 on the channel's crystal in our DFT code (4 atoms): 11 s on 16 vCPUs (Intel Xeon).", "melt, quench and vibrations of the glass with PET-MAD, 6 runs (104 atoms): 1,582 to 1,997 s each on 4 vCPUs (AMD EPYC).", "r²SCAN relaxation of the glass in our DFT code, 6 runs (104 atoms): 281 to 667 s each on 16 vCPUs (AMD EPYC, Intel Xeon).", "levels of the glass in our DFT code, once with HSE06 and twice with dielectric-dependent PBE0, 6 runs (104 atoms): 395 to 1,050 s each on 16 vCPUs (AMD EPYC, Intel Xeon).", "melt and quench of the insulator on the channel with PET-MAD, 10 runs (284 atoms): 604 to 2,083 s each on 16 vCPUs (AMD EPYC, Intel Xeon).", "r²SCAN relaxation of the stack in our DFT code, 10 runs (374 atoms): 382 to 933 s each on 16 vCPUs (AMD EPYC, Intel Xeon)."]}